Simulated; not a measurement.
{"material": "HfO2 with Si on 12.5% of the cation sites, stress-free", "wanted": "its permittivity, stiffness and piezoelectric constants", "series": ["Fluorite oxides with 4 Si on cation sites, in a cell of 32 formula units, stress-free: the host changes", "HfO2 with n Si on cation sites, in a cell of 32 formula units, stress-free: the number n changes", "HfO2 with 4 X on cation sites, in a cell of 32 formula units, stress-free: the element X changes", "HfO2 with 4 Si on cation sites, in a cell of 32 formula units, stress-free: the dopants' arrangement changes"], "method": "Plane-wave PAW DFT in our DFT code, at 0 K, in a neutral periodic cell of 32 formula units, Hf28Si4O64, with a smooth cutoff centred at 570 eV (510 in HSE06). Structures were searched with the learned potential PET-MAD, and relaxed on the forces of r²SCAN+rVV10. The cations are in one fixed quasi-random arrangement. The search for the tetragonal phase leans against forms in which Hf and Zr lose their eighth bond, so such a form can lie lower. The cell's edges are relaxed and its angles held, but for the monoclinic one. Values in r²SCAN, PBEsol, LDA and HSE06 are each relaxed again in that functional, on its own lattice. Gaps are between the last filled and the first empty level on four k-points that include Γ, after a search for lower electronic states. Optical permittivities and Born charges are by perturbation theory, on k-points that our DFT code refines. The ions' harmonic response, the stiffness and the Berry phases are by finite differences on the k-point (¼, ¼, ¼), and in HSE06 on those four points.", "definitions": "Permittivities are relative and at fixed strain, stiffnesses are at fixed field, and piezoelectric constants are the proper ones. All are those of one domain, with no part from moving walls, hopping defects or a change of phase. Axes 1, 2 and 3 are x, y and z, which lie along or near each cell's a, b and c. In the polar phase a is the long axis, and c points along the polarisation as counted from the fluorite structure. The tetragonal phase has a cell like the fluorite's, and its fourfold axis is that of its largest shift, which is usually a. d33f is along c, with the plane across it clamped. A mean is a third of the trace. The effective polar frequency is that at which one vibration with all the Born charges' strength would give the ions' part of the permittivity. The shifts are means along axis 3, for a field or a strain along it, and linearity is tested only there. Coordinations are Hoppe's effective ones.", "known_errors": ["Mean errors of r²SCAN+rVV10 against measurements at room temperature, with marks that were set beforehand: monoclinic and polar fluorites' static permittivity, 17% on 4 values (mark 25%); bulk yttria-stabilised zirconia's static permittivity, 21% on 4 values (mark 20%) and 44% on 1 change with doping, which misses; doped tetragonal and cubic films' static permittivity, 41% on 6 values (mark 25%), which misses; yttria-stabilised zirconia's optical permittivity, 9% on 1 value (mark 10%).", "For HfO2 and its alloys alone, the sizes were off by these amounts: static permittivity −31 to +145% (8 values).", "For ZrO2 and its alloys alone, the sizes were off by these amounts: static permittivity −11 to +27% (6 values); optical permittivity +9% (1 value).", "Laboratories differ by up to about half on these permittivities. Stiffnesses, piezoelectric constants, strained films and uncompensated vacancies weren't checked against measurements.", "Against denser k-meshes, in one or two doped cells, the semilocal permittivities, stiffnesses and e33 moved by 0.2% at most, and the shears' e by under 2%, but the one k-point splits tetragonal HfO2's two equal principal values by up to 6%.", "In 16 polar cells VASP, along our DFT code's patterns of shifts, differed on average by 2.9% in the ions' part of ε33, 3.7% in e33 and 0.6% in C33.", "In 3 doped hafnias, the standard deviation between two or three quasi-random arrangements was 0 to 2% in the monoclinic phase's mean static permittivity, 1 to 5% in the polar one's, 18 to 39% in the tetragonal one's and 7 to 43% in e33.", "In 5 doped zirconias, the standard deviation between two or three quasi-random arrangements was 0 to 1% in the monoclinic phase's mean static permittivity, 1 to 10% in the polar one's, 2 to 7% in the tetragonal one's and 3 to 32% in e33."], "doubts": ["Some of these results are doubtful; see the notes after them."], "phases": {"polar orthorhombic (Pca2₁)": {"not_found": "It relaxed to a structure nearer to the Pbcn phase. It ended 0.34 Å rms from the pure Pbcn phase, with 0 atoms over 0.7 Å from its sites, and 39% of the way to the polar phase."}, "tetragonal (P4₂/nmc)": {"mean_static_permittivity": {"r²SCAN+rVV10": 25.9, "r²SCAN": 25.5, "PBEsol": 26.9, "LDA": 27.6, "HSE06": 24.4}, "static_permittivity's_principal_values": {"r²SCAN+rVV10": [17.0, 26.1, 34.8], "r²SCAN": [17.0, 24.3, 35.2], "PBEsol": [17.8, 26.0, 37.0], "LDA": [17.6, 29.3, 35.9], "HSE06": [16.9, 22.4, 33.8]}, "mean_optical_permittivity": {"r²SCAN+rVV10": 4.53, "r²SCAN": 4.49, "PBEsol": 4.91, "LDA": 4.95, "HSE06": 4.23}, "gap_eV": {"r²SCAN+rVV10": 4.54, "r²SCAN": 4.54, "PBEsol": 4.0, "LDA": 4.0, "HSE06": 5.72}, "lattice_constants_A": {"r²SCAN+rVV10": [5.221, 5.025, 5.0], "r²SCAN": [5.251, 5.043, 5.009], "PBEsol": [5.217, 5.029, 5.001], "LDA": [5.149, 4.98, 4.964], "HSE06": [5.251, 5.047, 5.011]}, "share_of_Hf_and_Zr_with_eight_bonds_of_those_that_vacancies_allow": {"r²SCAN+rVV10": 0.43, "r²SCAN": 0.36, "PBEsol": 0.39, "LDA": 0.39, "HSE06": 0.29}, "no_value": {"r²SCAN+rVV10": "It's unstable against some strain, so nothing that rests on its stiffness is given."}, "what_explains_them_in_r²SCAN+rVV10": {"volume_per_cation_site_A3": 32.79, "density_g_per_cm3": 9.708, "by_element": {"Si": {"coordination": 4.2, "bond_A": 1.685, "bader_charge_e": 3.31, "mean_born_charge_e": 3.95, "shift_against_O_pm_per_MV_per_cm": 0.46}, "Hf": {"coordination": 6.3, "bond_A": 2.112, "bader_charge_e": 2.73, "mean_born_charge_e": 5.15, "shift_against_O_pm_per_MV_per_cm": 1.01}, "O": {"coordination": 2.7, "bond_A": 2.008, "bader_charge_e": -1.4, "mean_born_charge_e": -2.5}}, "largest_shear_stress_that_the_held_shape_leaves_GPa": 2.1, "anions'_mean_tetragonal_shift_along_a_b_c_A": [0.38, 0.01, 0.06], "effective_polar_frequency_per_cm": 271, "ions'_part_of_the_permittivity_33": {"linear": 22.7, "between fields of ±1 MV/cm": 22.8}}}, "monoclinic (P2₁/c)": {"mean_static_permittivity": {"r²SCAN+rVV10": 19.5, "r²SCAN": 19.9, "PBEsol": 19.2, "LDA": 17.9, "HSE06": 19.4}, "static_permittivity's_principal_values": {"r²SCAN+rVV10": [15.0, 19.9, 23.7], "r²SCAN": [15.3, 20.2, 24.1], "PBEsol": [15.7, 19.8, 22.0], "LDA": [15.1, 18.5, 20.2], "HSE06": [15.1, 19.6, 23.4]}, "mean_optical_permittivity": {"r²SCAN+rVV10": 4.42, "r²SCAN": 4.39, "PBEsol": 4.78, "LDA": 4.8, "HSE06": 4.14}, "Hill_bulk_and_shear_moduli_GPa": {"r²SCAN+rVV10": [193, 75]}, "gap_eV": {"r²SCAN+rVV10": 4.71, "r²SCAN": 4.72, "PBEsol": 4.05, "LDA": 4.0, "HSE06": 5.9}, "lattice_constants_A": {"r²SCAN+rVV10": [5.315, 5.062, 5.044], "r²SCAN": [5.337, 5.079, 5.054], "PBEsol": [5.306, 5.062, 5.063], "LDA": [5.25, 5.016, 5.027], "HSE06": [5.34, 5.087, 5.052]}, "what_explains_them_in_r²SCAN+rVV10": {"angles_deg": [90.0, 90.0, 96.9], "volume_per_cation_site_A3": 33.68, "density_g_per_cm3": 9.45, "by_element": {"Si": {"coordination": 4.4, "bond_A": 1.704, "bader_charge_e": 3.31, "mean_born_charge_e": 3.96, "shift_against_O_pm_per_MV_per_cm": 0.45}, "Hf": {"coordination": 6.3, "bond_A": 2.109, "bader_charge_e": 2.73, "mean_born_charge_e": 5.11, "shift_against_O_pm_per_MV_per_cm": 0.66}, "O": {"coordination": 2.7, "bond_A": 2.011, "bader_charge_e": -1.4, "mean_born_charge_e": -2.48}}, "largest_shear_stress_that_the_held_shape_leaves_GPa": 0.8, "effective_polar_frequency_per_cm": 319, "ions'_part_of_the_permittivity_33": {"linear": 15.5, "between fields of ±1 MV/cm": 15.6}}}}, "changes": {"from": "HfO2, stress-free", "the tetragonal phase's mean static permittivity": {"r²SCAN+rVV10": -53.7, "r²SCAN": -96.6, "PBEsol": -58.5, "LDA": -28.6, "HSE06": -56.9, "methods_agree_on_the_sign": "yes"}, "the monoclinic phase's mean static permittivity": {"r²SCAN+rVV10": 2.2, "r²SCAN": 2.3, "PBEsol": 1.0, "LDA": 0.4, "HSE06": 2.4, "methods_agree_on_the_sign": "yes"}}, "r²SCAN+rVV10_structure_of_the_tetragonal_phase": {"cell_A": [[10.442, 0.0, 0.0], [0.0, 10.049, 0.0], [0.0, 0.0, 9.999]], "fractional_positions": {"Si": "0.0090 0.0012 0.9846; 0.2476 0.5252 0.2393; 0.5247 0.4821 0.5172; 0.4883 0.7492 0.7911", "Hf": "0.0087 0.0208 0.4764; 0.9947 0.2400 0.2162; 0.0080 0.2492 0.7423; 0.0054 0.5089 0.9977; 0.0028 0.5106 0.4787; 0.9878 0.7768 0.2385; 0.0094 0.7562 0.7441; 0.2670 0.0268 0.2469; 0.2555 0.0162 0.7486; 0.2590 0.2772 0.0132; 0.2489 0.2800 0.4842; 0.2573 0.5019 0.7319; 0.2546 0.7586 0.9883; 0.2275 0.7656 0.4744; 0.5028 0.0077 0.0142; 0.4927 0.9649 0.5261; 0.5153 0.2499 0.2818; 0.4848 0.2561 0.7606; 0.5127 0.5101 0.0096; 0.4969 0.7284 0.2662; 0.7287 0.9782 0.2739; 0.7639 0.9998 0.7721; 0.7367 0.2450 0.9980; 0.7458 0.2154 0.5134; 0.7580 0.4836 0.2538; 0.7777 0.4920 0.7484; 0.7503 0.7466 0.0055; 0.7439 0.7270 0.5255", "O": "0.1606 0.1406 0.1277; 0.1058 0.1661 0.3714; 0.1537 0.1294 0.6178; 0.0867 0.0957 0.8741; 0.0978 0.3727 0.1061; 0.1804 0.4318 0.3564; 0.0989 0.3804 0.6011; 0.1598 0.3556 0.8554; 0.1640 0.6231 0.1333; 0.0737 0.6662 0.3800; 0.1584 0.6335 0.6172; 0.1150 0.6202 0.8756; 0.0785 0.8824 0.0784; 0.1380 0.9037 0.3402; 0.0731 0.8681 0.5891; 0.1716 0.8551 0.8326; 0.4106 0.1553 0.1352; 0.3561 0.1366 0.3886; 0.4222 0.0961 0.6567; 0.3436 0.1339 0.8907; 0.3407 0.4258 0.1474; 0.4317 0.3748 0.4175; 0.3286 0.3271 0.6591; 0.4011 0.3924 0.8941; 0.4158 0.6684 0.0860; 0.3237 0.6375 0.3299; 0.4098 0.5569 0.6001; 0.3601 0.6541 0.8286; 0.3296 0.9139 0.0959; 0.3904 0.8730 0.3657; 0.3223 0.8820 0.6053; 0.4255 0.8791 0.8686; 0.6615 0.1197 0.1356; 0.5963 0.0974 0.3875; 0.6590 0.0652 0.6188; 0.5949 0.1408 0.8839; 0.5953 0.3734 0.1306; 0.6826 0.3361 0.3638; 0.5865 0.3382 0.6046; 0.6542 0.3985 0.8788; 0.6542 0.6228 0.1334; 0.5750 0.5751 0.3800; 0.6565 0.5657 0.6060; 0.5954 0.6599 0.8759; 0.5773 0.8831 0.1589; 0.6348 0.8427 0.4037; 0.5574 0.8070 0.6551; 0.6695 0.9071 0.9191; 0.9217 0.1024 0.0800; 0.8555 0.1277 0.3550; 0.9026 0.1072 0.6172; 0.8393 0.1684 0.8450; 0.8495 0.3651 0.1089; 0.9278 0.3903 0.3411; 0.8498 0.3542 0.6169; 0.9226 0.3983 0.8543; 0.9062 0.6235 0.1283; 0.8317 0.6191 0.3826; 0.9079 0.6116 0.6285; 0.8567 0.6402 0.8747; 0.8287 0.8619 0.1465; 0.8859 0.8801 0.3886; 0.8263 0.8395 0.6667; 0.9219 0.9041 0.8852"}}, "notes_on_the_results": {"doubts": ["In every method the tetragonal cell has distorted with the cell's own period, and only 29 to 43% of the Hf and Zr that could have eight bonds keep them. That can halve its permittivity.", "In r²SCAN+rVV10 the tetragonal cell would deform if it were wholly free, so its permittivity is only that of a held cell. The other methods weren't tested for that.", "In every method the monoclinic cell lies 28 to 35% of the way from the pure phase to the tetragonal phase, so its permittivity can be far from an undistorted one's."]}, "run_times": ["one phase's search with PET-MAD, and its r²SCAN+rVV10 relaxations in our DFT code, 6 runs (96 atoms): 308 to 1,415 s each on 4 vCPUs (AMD EPYC).", "r²SCAN+rVV10 relaxations and responses to fields and strains, for 2 phases, in our DFT code (96 atoms): 1,986 s on 16 vCPUs (AMD EPYC).", "the phases relaxed again in r²SCAN, in our DFT code, with steps from PET-MAD (96 atoms): 113 s on 8 vCPUs (AMD EPYC).", "r²SCAN relaxations and responses to fields and strains, for 2 phases, in our DFT code (96 atoms): 867 s on 16 vCPUs (AMD EPYC).", "the phases relaxed again in PBEsol, in our DFT code, with steps from PET-MAD (96 atoms): 137 s on 8 vCPUs (AMD EPYC).", "PBEsol relaxations and responses to fields and strains, for 2 phases, in our DFT code (96 atoms): 601 s on 16 vCPUs (AMD EPYC).", "the phases relaxed again in LDA, in our DFT code, with steps from PET-MAD (96 atoms): 111 s on 8 vCPUs (AMD EPYC).", "LDA relaxations and responses to fields and strains, for 2 phases, in our DFT code (96 atoms): 459 s on 16 vCPUs (AMD EPYC).", "HSE06 relaxations and responses to fields and strains, for 2 phases, in our DFT code (96 atoms): 212 s on one H200."]}